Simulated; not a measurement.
{"formula": "LiHf(CO3)(PO4)", "space_group": "Pmn2_1", "property": "refractive index and optical absorption", "method": {"name": "r²SCAN by independent particles, moved to HSE06's gap, without excitons, local fields, phonons or spin–orbit coupling", "program": "dft", "known_error": "In our tests on 54 crystals with direct gaps over 1.2 eV, it missed the refractive index measured below the gap by 3% on average, while Abbe numbers were about a quarter too high, and absorption near the edge was often only half the measured."}, "notes": ["The onsets share the error of HSE06's gap. In our tests on 19 crystals other than halides to which it gave over 6 eV, HSE06 missed the measured gap, mostly an edge of absorption, by 0.65 eV on average, and was usually too narrow.", "Coordinates of k are in the reciprocal axes of the conventional cell.", "The remaining notes are on the crystal's structure and ground state.", "The gap in r²SCAN is typically 20 to 30% too narrow, by our tests."], "structure": {"cell": {"a": 5.62, "b": 9.844, "c": 6.587}, "sites": [["Li", "2a", 0, 0.0948, 0], ["Hf", "2a", 0, 0.6539, 0.4175], ["C", "2a", 0, 0.9121, 0.3491], ["P", "2a", 0, 0.5629, 0.9164], ["O", "2a", 0, 0.0232, 0.2647], ["O", "2a", 0, 0.6515, 0.1051], ["O", "2a", 0, 0.6528, 0.7277], ["O", "4b", 0.1944, 0.843, 0.3963], ["O", "4b", 0.2197, 0.4704, 0.9156]], "relaxed_in": "r²SCAN", "starting_structure": "a calculated one from the Alexandria database"}, "values": {"refractive_index_at_long_wavelengths": 1.51, "electronic_permittivity": 2.28, "refractive_index_at_589_nm": 1.52, "refractive_index_at_589_nm_by_polarisation": {"along a": 1.52, "along b": 1.55, "along c": 1.5}, "birefringence_at_long_wavelengths": 0.046, "birefringence_at_589_nm": 0.048, "abbe_number": 57, "onset_of_direct_absorption_at_1_per_μm_eV": 7.09, "onset_above_band_gap_eV": 0.05, "onset_of_direct_absorption_at_10_per_μm_eV": 7.58, "direct_absorption_at_589_nm_per_μm": 0, "efficiency_of_an_ideal_solar_cell_0.5_μm_thick_by_direct_absorption_percent": 0.0}, "ground_state": {"method": "r²SCAN", "program": "dft", "energy_above_hull_meV_per_atom": 56, "magnetic_order": "none"}, "notes_on_the_results": {"notes": ["Every transition is moved up by 1.27 eV, which makes the least direct gap 7.04 eV, as in HSE06. That is also its band gap.", "The transition across r²SCAN's least direct gap, at a point near k = (0, 0.33, 0), is forbidden or nearly so: its Kane energy 2|p|²/m is under 0.01 eV. The first transition at that point whose mean Kane energy is 1 eV or more lies 0.66 eV higher.", "The polarisations' onsets lie close together: their spread, from where one reaches 1 per μm to where all do, is 0.07 eV.", "Up to 14 eV, the mean ε₂, smoothed by 0.1 eV, has peaks of 2.8 at 8.2 eV, 2.5 at 9.5 eV, 1.8 at 10.3 eV and 1.8 at 12.3 eV."]}, "run_times": {"this_property": ["HSE06 single point with band energies (22 atoms, 18 k-points, bands at 9 k-points): 35 s on 16 vCPUs (Intel Xeon).", "r²SCAN single point with independent-particle optics (22 atoms, 48 k-points, 24-point k-mesh for the optics, 170 bands, k·p interpolation between the k-points): 70 s on 4 vCPUs (Intel Xeon).", "r²SCAN single point with independent-particle optics (22 atoms, 48 k-points, 1 k-point for the optics, 60 empty bands): 41 s on 4 vCPUs (Intel Xeon).", "Together these used 17 vCPU-minutes."]}}